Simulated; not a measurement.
{"formula": "InTe", "space_group": "P6_3/mmc", "property": "Bader charges", "method": {"name": "r²SCAN+rVV10, with Bader's analysis of the density", "program": "our DFT code", "known_error": "In our tests on over 100 crystals, our DFT code's and VASP's mean charges of an element differed by 0.01 e in the median, and by about 0.3 e at most, in perchlorates, where our DFT code's match a calculation with all the electrons."}, "notes": ["A Bader charge is not an oxidation state: in a salt it's usually smaller, and in an alloy it also counts how the atoms share the space.", "Our own script averages the atoms' charges, and gives any maximum of the density on a bond between two like atoms of a non-metal or metalloid to those atoms.", "The values leave out spin–orbit coupling.", "The remaining notes are on the crystal's structure and ground state.", "Without spin–orbit coupling, a narrow gap in r²SCAN+rVV10 of a compound of Sb, Te, Hg or Tl can be too wide as well as too narrow.", "With spin–orbit coupling a gap in r²SCAN+rVV10 is usually too narrow, so it needn't be nearer the real one than the gap without."], "structure": {"cell": {"a": 4.307, "c": 17.887}, "sites": [["In", "4f", "1/3", "2/3", 0.1723], ["Te", "4f", "1/3", "2/3", 0.595]], "relaxed_in": "r²SCAN+rVV10", "starting_structure": "a calculated one from the Alexandria database"}, "values": {"mean_charges_e": {"In": 0.57, "Te": -0.57}, "mean_basin_volumes_Å3": {"In": 27.6, "Te": 44.2}}, "ground_state": {"method": "r²SCAN+rVV10", "program": "our DFT code", "energy_above_hull_meV_per_atom": 0, "magnetic_order": "none"}, "run_times": {"this_property": ["Our DFT code, r²SCAN+rVV10 single point with Bader charges (8 atoms, 243 k-points): 16 s on 4 vCPUs (AMD EPYC)."]}}